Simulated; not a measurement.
{"formula": "Hf3GeO8", "space_group": "I-42m", "property": "Seebeck coefficient against doping and temperature", "of": {"carriers": "holes"}, "method": {"name": "Boltzmann equation at a constant relaxation time, on r²SCAN's bands with spin–orbit coupling", "program": "The DFT code and BoltzTraP2 26.3.1"}, "notes": ["BoltzTraP2 interpolated the bands from 155 k-points that symmetry leaves distinct, and misses further points near the edges by about 1 meV.", "Each mass is that of one parabolic band with as many holes and the same conductivity or Seebeck coefficient.", "The values without an axis are for grains of all orientations side by side.", "While one sign of carrier conducts, the coefficient depends on how the relaxation time changes with energy, and not on its length. The second set of values has scattering in proportion to the density of states, which in doped crystals missed measurements by more, nearly always falling short, and sometimes had the wrong sign.", "Doping only moves the Fermi level in the static crystal's bands, which is crude at 10²¹ per cm³. Phonon drag and polarons are left out, and whether the crystal can be so doped or so heated isn't calculated.", "The remaining notes are on the crystal's structure and ground state.", "The gap in r²SCAN is typically 20 to 30% too narrow, by our tests."], "caution": "Some of these results are doubtful; see the notes after them.", "values": {"net_doping_per_cm3": [1e+18, 1e+19, 1e+20, 1e+21], "seebeck_coefficient_microvolt_per_K": {"300 K": [683, 486, 294, 147], "600 K": [809, 611, 414, 228], "900 K": [855, 657, 459, 263]}, "seebeck_coefficient_with_scattering_by_density_of_states_microvolt_per_K": {"300 K": [593, 395, 204, 53], "600 K": [713, 515, 319, 144], "900 K": [787, 589, 392, 205]}, "seebeck_coefficient_by_axis_microvolt_per_K": {"a": {"300 K": [678, 480, 288, 139], "600 K": [800, 601, 405, 219], "900 K": [849, 650, 452, 258]}, "c": {"300 K": [695, 497, 307, 163], "600 K": [826, 627, 430, 242], "900 K": [865, 667, 469, 272]}}, "conductivity_over_relaxation_time_1e18_per_ohm_m_s": {"300 K": [0.011, 0.11, 1.0, 9.0], "600 K": [0.0081, 0.081, 0.81, 7.6], "900 K": [0.0067, 0.067, 0.67, 6.4]}, "conductivity_over_relaxation_time_by_axis_1e18_per_ohm_m_s": {"a": {"300 K": [0.011, 0.11, 1.1, 8.9], "600 K": [0.0078, 0.078, 0.77, 7.1], "900 K": [0.0062, 0.062, 0.61, 5.8]}, "c": {"300 K": [0.01, 0.1, 0.99, 9.3], "600 K": [0.0088, 0.088, 0.88, 8.5], "900 K": [0.0077, 0.077, 0.77, 7.5]}}, "fermi_level_below_the_valence_band_top_eV": {"300 K": [-0.14, -0.08, -0.01, 0.07], "600 K": [-0.35, -0.23, -0.11, 0.02], "900 K": [-0.58, -0.41, -0.23, -0.04]}, "conductivity_mass_in_electron_masses": {"300 K": [2.7, 2.7, 2.7, 3.1], "600 K": [3.5, 3.5, 3.5, 3.7], "900 K": [4.2, 4.2, 4.2, 4.4]}, "seebeck_mass_in_electron_masses": {"300 K": [4.4, 4.4, 4.5, 5.9], "600 K": [5.8, 5.8, 5.8, 6.1], "900 K": [5.5, 5.5, 5.5, 5.4]}, "highest_power_factor_over_relaxation_time_1e10_W_per_m_K2_s": {"300 K": 20, "600 K": 39, "900 K": 44}, "doping_at_that_power_factor_per_cm3": {"300 K": 1e+21, "600 K": 1e+21, "900 K": 1e+21}, "seebeck_coefficient_at_that_power_factor_microvolt_per_K": {"300 K": 147, "600 K": 228, "900 K": 263}, "gap_of_these_bands_eV": 5.18}, "structure": {"cell": {"a": 4.984, "c": 10.442}, "sites": [["Hf", "2a", 0, 0, 0], ["Hf", "4d", 0, 0.5, 0.25], ["Ge", "2b", 0, 0, 0.5], ["O", "8i", 0.1966, 0.1966, 0.1599], ["O", "8i", 0.2148, 0.2148, 0.4113]], "relaxed_in": "r²SCAN", "starting_structure": "a calculated one from the Materials Project"}, "ground_state": {"method": "r²SCAN", "program": "dft", "energy_above_hull_meV_per_atom": 12, "magnetic_order": "none"}, "notes_on_the_results": {"notes": ["The bands have a gap of 5.18 eV, against a gap of 5.22 eV without spin–orbit coupling.", "Within 0.3 eV of their top, the valence bands have maxima at the zone-boundary point k = (0, 0, 1) (one valley, shared by 2 bands), at a point near k = (0.26, 0, 0) (4 valleys, with one spin, 0.13 eV lower) and at Γ (one valley, 0.26 eV lower). Here k is in the reciprocal axes of the conventional cell. Valleys with a barrier of under 15 meV between them count as one. Where the coupling parts the spins, a valley that is named for a point may lie beside it.", "The highest power factor is sought among the dopings of 10¹⁷ to 10²¹ per cm³ that give the coefficient the carriers' own sign, and leave the Fermi level within 0.5 eV of the gap. At 300, 600 and 900 K it is still rising at one of those limits."], "on_the_method": {"known_error": "In our only tests with gaps over 1 eV in r²SCAN, on three oxides and TiCoSb, whose gaps reach 2.2 eV, it fell short of all 14 measured coefficients, typically by a third."}}, "run_times": {"this_property": ["r²SCAN+SOC single point with band energies, 2 runs (12 atoms, 75 k-points): 16 s (bands at 38 k-points) and 39 s (bands at 153 k-points) on 16 vCPUs (AMD EPYC).", "BoltzTraP2, band interpolation and Boltzmann transport (12 atoms, 22 bands, 155 irreducible k-points): 16 s on 4 vCPUs (AMD EPYC).", "BoltzTraP2, band interpolation and search for valleys (12 atoms, 22 bands, 155 irreducible k-points): 4 s on 4 vCPUs (AMD EPYC).", "Together these used 16 vCPU-minutes."]}}